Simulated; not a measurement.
{"reaction": "[TeO(C₂H₃O₂)(OH)₄]⁻ ⇌ [TeO₂(C₂H₃O₂)(OH)₃]²⁻ + H⁺", "what": "Loss of a proton from Te(VI) with 1 × acetate, at a net charge of −1", "ligand": {"name": "acetate", "as_a_neutral_molecule": "C₂H₄O₂", "SMILES_without_its_movable_protons,_and_with_its_donors_numbered": "[O-:1]C(C)=[O:2]"}, "about": "An equilibrium in water at 25 °C and infinite dilution, of the sort that decides what wet etches, cleans and polishes dissolve and keep in solution. A complex here has one central atom, and is given in its lowest form found, with whatever number of bound waters that has. Ions and ligands are crossed to fill series, so many of these species would really precipitate, polymerise or react further, or form too slowly to be seen, and none of that is considered.", "series": ["Loss of a proton from M(VI) with 1 × acetate, at a net charge of −1", "Loss of a proton from Te(VI) with 1 × L, at a net charge of −1", "Loss of a proton from Te(VI) with n × acetate, at a net charge of −1", "Loss of a proton from Te(VI) with 1 × acetate, at a net charge of q"], "method": {"solvent": "There are two models of the water, both inside a continuum. The fuller one gives each solute 12 explicit outer waters, beyond any that are bound to its centre. The other has no outer waters. The continuum has no hydrogen bonds, and hydrates small or highly charged ions too weakly, so without outer waters a reaction that neutralises charge is often too favourable by many powers of ten.", "structures": "The learned potential OrbMol-v2, with a cheap continuum and corrections from DFT, searched the number of bound waters, the donors, the protons' places, the shape and the conformation. The lowest forms were then relaxed in B3LYP-D4 by PySCF, in C-PCM water with SMD's radii, with def2-SVP on H to F, def2-TZVP on heavier atoms (less the main groups' f functions), and diffuse functions on N, chalcogens and halogens. They were ranked by their free energy in ωB97M-V, the main method, less 8 kJ/mol for each bound water, which is our estimate of its gain from outer waters. The lowest was given outer waters, as were any close second and any likely form with one or two more bound waters, which may last only among outer ones. The lowest of those was then taken, by that method and the potential's vibrations, or by DFT's own where those were in doubt. It's used in every method. The model with no outer waters uses the form from which that cluster was begun, which needn't be its own lowest. Except under its clusters, a species is described below as it is with no outer waters.", "outer_waters": "The learned potential searched about 250 arrangements of the outer waters on that form, and B3LYP-D4 relaxed the whole of the likeliest cluster in which the solute keeps its protons and ligands. Its vibrations are from one-sided differences of DFT's forces, less the potential's estimate of their anharmonic error. A solute X has the chemical potential of X(H₂O)₁₂, less that of (H₂O)₁₂ at a twelfth of the liquid's concentration. One minimum so stands for the liquid's many arrangements. Bound waters may come off as it relaxes, which leaves more than 12 outer ones, and those further ones are subtracted at water's own chemical potential. The solute's conformation isn't searched again among the waters, so it may keep an inner hydrogen bond that they would really open. A free ligand, or an ion with only water's ligands, usually has the mean of two or three independent searches. Any CCSD(T) value with outer waters is ωB97M-V's, plus what CCSD(T) changes in the reaction without them, in which each proton is for this counted as H₃O⁺ less H₂O. There is none if a species has another form among the waters.", "free_energies": "All methods share the terms for nuclear motion: a rigid rotor with B3LYP-D4's unscaled harmonic vibrations, from differences of its forces, with Grimme's free-rotor entropy for modes under about 100 cm⁻¹. Small imaginary wavenumbers, which waters' nearly free turns often give, count as real. The terms include the spin's multiplicity and the symmetry number, which for a complex and its clusters is that of its donors on the nearest ideal polyhedron, halved if it's chiral and its ligand isn't. A linear complex has the whole molecule's, if that is larger. Other forms, conformers and orbital degeneracy aren't counted. Solutes are at 1 mol/L, and water is the pure liquid.", "energies": "Final energies are single points by PySCF, in the def2-TZVPD basis with density fitting, in SMD's continuum of water at 25 °C, with SMD18's radii for Br and I and at least 2 Å for each metal. Elements past Kr have def2's scalar-relativistic core potentials, and there is no other relativity, no spin–orbit coupling and no counterpoise correction. The second continuum is C-PCM, with 1.2 times the van der Waals radii (1.32 Å for H, and at least 2.4 Å for metals) and no surface tensions. The values in a vacuum are on the same structures. There most ions with two or more negative charges don't bind their last electrons, which only the basis holds in. CCSD(T) is a composite estimate of its basis limit in a vacuum, with ωB97M-V's solvation energy added: Hartree–Fock in quadruple zeta, MP2's correlation extrapolated from triple and quadruple zeta (both by PySCF), and Psi4's DLPNO-CCSD(T) less its local MP2 in triple zeta, with its normal cut-offs, but for a tight one on pairs and looser ones on triples. The bases are jun-cc-pV(n+d)Z for H, B to F and Al to Cl, cc-pwCVnZ for the d block, and aug-cc-pwCVnZ less its highest diffuse shell for the heavier p block, with core potentials from Cu on. The d block's outer cores and the heavier p block's d shells are correlated, and other cores are frozen. On 14 small reactions of ours, the local approximation was 0.014 eV (0.6% of their mean size) from canonical CCSD(T) on average, and at most 0.04 eV (3%), and bound every complex a little too weakly.", "water": "With outer waters, a water molecule's chemical potential is the step from (H₂O)₁₂ to (H₂O)₁₃, by the means of about 16 searches of each. Without them, it's that of one molecule in the continuum, at 55.34 mol/L.", "protons": "With outer waters, the proton's chemical potential is calculated, as the step from (H₂O)₁₂ to H⁺(H₂O)₁₂. Without them it isn't calculated: its hydration free energy is −1112.5 kJ/mol, which Tissandier and colleagues derived from measurements (as given by Kelly, Cramer and Truhlar, J. Phys. Chem. B 111, 408).", "properties": "Charges, spins and Wiberg's bond orders are of ωB97M-V's orbitals in SMD, in intrinsic atomic orbitals that are built on the free atoms' Hartree–Fock orbitals. The frontier levels are that calculation's too, where the lowest empty one is often a diffuse state, and the dipole is about the centre of mass.", "tests": "Of 464 species that were searched again with twice the starts, 13 came out over 14 kJ/mol lower with outer waters, which is 2.5 powers of ten in a constant, and 13 as much higher. The largest fall was 25 kJ/mol. Of 925 searches of outer waters on ions that had several, 1 ended over 25 kJ/mol above their middle one, or the lower of two. Such a stray is left out, but wouldn't be noticed in a complex with a ligand, which nearly always has only one. In 189 reactions with no outer waters, ωB97M-V/def2-QZVPPD was 2.9 kJ/mol from the main method on average (4.2% of their free energies' mean size). In 189 reactions with no outer waters, ωB97M-V by Psi4 was 0.9 kJ/mol from the main method on average (1.3% of their free energies' mean size).", "runs": "The runs below include those on rival forms, whose warnings needn't apply to the forms that are used."}, "results": [{"model": "with 12 outer waters", "equation": "[TeO(C₂H₃O₂)(OH)₄]⁻ ⇌ [TeO₂(C₂H₃O₂)(OH)₃]²⁻ + H⁺", "known_error": "Against 183 pKa values of complexes and oxoacids that were measured, or follow from measured constants, ωB97M-V's values with 12 outer waters were 1.6 powers of ten off on average (26% of their mean size), with a mean error of −0.3. The other methods' average misses were: PBE0-D3(BJ) 2.2, r²SCAN-D4 2.6, CCSD(T) 2.1 (on 81). Between like-charged cases that differ only in the ion or the ligand, the 1548 changes were off by 55% of their measured mean size, and 90% of the 1221 of a power of ten or more had the right sign. Within one oxidation state, the 563 changes were off by 80% of their measured mean size, and 85% of the 362 of a power of ten or more had the right sign. The check of ωB97M-V, whose marks were 2 powers of ten, 50% and 85%, was missed. For the 29 with this case's charges, the mean error was +0.0, with a standard deviation of 1.6. For the 2 with this ion, the mean error was −0.5. Too few have this ligand to give an error for those.", "scatter": "Independent searches of one solute's outer waters scatter by about 6 kJ/mol, which here is a standard deviation of about 1.4 in the value.", "pKa": {"ωB97M-V": 9.4, "PBE0-D3(BJ)": 7.3, "r²SCAN-D4": 7.0, "CCSD(T)": 9.7}, "agreement": "The 4 methods agree in sign, and span 2.7, or 29% of ωB97M-V's value. They share the structures and the model of the water, whose errors aren't in that spread."}, {"model": "with no outer waters", "equation": "[TeO(C₂H₃O₂)(OH)₄]⁻ ⇌ [TeO₂(C₂H₃O₂)(OH)₃]²⁻ + H⁺", "known_error": "Against 184 pKa values of complexes and oxoacids that were measured, or follow from measured constants, ωB97M-V's values with no outer waters were 3.7 powers of ten off on average (61% of their mean size), with a mean error of −1.6. The other methods' average misses were: PBE0-D3(BJ) 3.7, r²SCAN-D4 3.6, LC-ωPBE-D3(BJ) 3.8, CCSD(T) 4.3 (on 98). Between like-charged cases that differ only in the ion or the ligand, the 1583 changes were off by 91% of their measured mean size, and 87% of the 1256 of a power of ten or more had the right sign. Within one oxidation state, the 564 changes were off by 118% of their measured mean size, and 85% of the 363 of a power of ten or more had the right sign. The check of ωB97M-V, whose marks were 2 powers of ten, 50% and 85%, was missed. For the 29 with this case's charges, the mean error was +2.8, with a standard deviation of 2.9. For the 2 with this ion, the mean error was +1.6. Too few have this ligand to give an error for those.", "pKa": {"ωB97M-V": 12.7, "PBE0-D3(BJ)": 15.4, "r²SCAN-D4": 14.2, "LC-ωPBE-D3(BJ)": 15.6, "CCSD(T)": 14.6}, "agreement": "The 5 methods agree in sign, and span 2.9, or 23% of ωB97M-V's value. They share the structures and the model of the water, whose errors aren't in that spread.", "in_another_continuum": {"ωB97M-V in C-PCM": 17.1}}], "free_energy's_parts_kJ_per_mol": {"ωB97M-V energy in a vacuum": 1849.3, "ωB97M-V SMD solvation": -614.9, "the protons' cited hydration": -1112.5, "B3LYP-D4 nuclear motion, with spin and symmetry": -49.3, "total with no outer waters": 72.6, "ωB97M-V change to the model with outer waters": -18.8, "total with 12 outer waters": 53.7}, "species": [{"species": "[TeO(C₂H₃O₂)(OH)₄]⁻", "spin": "singlet", "coordination_number": 6, "shape": "octahedral", "opposite_each_other": ["O and OH", "OH and OH", "OH and carboxyl O of C₂H₃O₂"], "bonds_to_the_centre": [{"donor": "carboxyl O of C₂H₃O₂", "B3LYP-D4_lengths_Å": [2.148], "ωB97M-V_bond_orders": [0.37]}, {"donor": "O", "B3LYP-D4_lengths_Å": [1.855], "ωB97M-V_bond_orders": [0.93]}, {"donor": "OH", "B3LYP-D4_lengths_Å": [1.96, 1.979, 2.001, 2.001], "ωB97M-V_bond_orders": [0.63, 0.59, 0.56, 0.56]}], "ωB97M-V_charges_e": {"Te": 2.77, "C₂H₃O₂": -0.57, "OH, on average": -0.52, "O": -1.14}, "most_positive_proton": {"on": "O", "ωB97M-V_charge_e": 0.409, "B3LYP-D4_bond_length_Å": 0.974}, "ωB97M-V_levels_eV": {"highest filled": -10.438, "lowest empty": -0.134}, "ωB97M-V_dipole_D": 4.95, "ωB97M-V_SMD_solvation_energy_kJ_per_mol": -292.8, "CCSD_T1_diagnostic": 0.0163, "B3LYP-D4_zero_point_energy_kJ_per_mol": 282.1, "symmetry_number": 1, "searched": {"relaxations by the learned potential": 352, "constitutions ranked by DFT": 25, "forms that DFT began to relax": 14}, "B3LYP-D4_harmonic_wavenumbers_cm⁻¹": "23 40 77 153 163 188 211 211 228 244 257 258 268 272 277 315 326 513 517 534 559 588 610 676 728 731 947 994 998 1016 1024 1046 1282 1316 1377 1407 1420 1624 3049 3133 3172 3175 3735 3736 3743", "B3LYP-D4_atoms_Å": "Te 0.000 0.000 0.000; O 2.353 -1.684 -1.819; C 1.220 -2.179 -1.906; C 0.938 -3.393 -2.750; O 0.168 -1.709 -1.290; H 0.489 -4.179 -2.124; H 0.203 -3.130 -3.527; H 1.860 -3.762 -3.216; O 0.064 1.609 1.149; O -1.805 -0.387 0.181; O -0.220 1.083 -1.669; O 1.913 0.363 -0.226; O 0.588 -1.207 1.484; H -0.832 1.776 1.491; H -1.160 1.048 -1.922; H 2.267 -0.352 -0.828; H -0.205 -1.647 1.839", "its_clusters_with_outer_waters": [{"hydrogen_bonds_given_to_the_outer_waters": 3, "hydrogen_bonds_taken_from_them": 7, "ωB97M-V_charge_on_them_e": -0.24, "B3LYP-D4_bonds_to_the_centre_Å": {"carboxyl O of C₂H₃O₂": [2.161], "O": [1.865], "OH": [1.954, 1.961, 1.983, 1.985]}, "ωB97M-V_chemical_potential_less_that_with_no_outer_waters_kJ_per_mol": -11.1}], "the_first_cluster's_B3LYP-D4_atoms_Å": "Te 0.000 0.000 0.000; O 2.669 -1.071 -1.780; C 1.601 -1.281 -2.376; C 1.547 -1.948 -3.722; O 0.438 -0.925 -1.904; H 0.775 -2.730 -3.725; H 1.258 -1.193 -4.470; H 2.525 -2.367 -3.985; O -0.253 0.958 1.684; O -1.754 -0.600 -0.203; O -0.263 1.647 -1.073; O 1.868 0.579 0.150; O 0.618 -1.698 0.821; H -1.184 0.821 2.042; H -1.159 1.638 -1.520; H 2.382 0.009 -0.480; H -0.094 -2.396 0.743; O -3.848 0.925 0.129; H -3.045 0.337 -0.002; H -4.614 0.345 0.010; O -2.632 1.657 -2.400; H -3.239 1.486 -1.652; H -2.502 0.778 -2.830; O 1.238 0.815 3.980; H 0.761 1.360 4.623; H 0.760 0.950 3.128; O -2.680 0.599 2.733; H -2.643 -0.377 2.868; H -3.258 0.734 1.953; O -2.665 -2.712 -1.448; H -2.303 -1.896 -0.992; H -3.616 -2.706 -1.261; O 3.979 2.138 -1.956; H 3.827 1.788 -1.066; H 3.098 2.062 -2.394; O -1.916 -0.802 -3.524; H -2.381 -1.514 -3.042; H -1.042 -0.793 -3.082; O 0.469 -1.854 3.603; H 0.723 -0.962 3.929; H 0.635 -1.790 2.635; O 5.193 -1.464 -2.871; H 5.374 -2.415 -2.844; H 4.284 -1.375 -2.507; O -2.195 -2.120 3.099; H -1.254 -2.023 3.408; H -2.662 -2.563 3.823; O -1.287 -3.643 0.894; H -1.844 -3.492 0.102; H -1.762 -3.204 1.634; O 1.492 1.923 -3.172; H 1.249 2.762 -3.591; H 0.856 1.820 -2.423"}, {"species": "[TeO₂(C₂H₃O₂)(OH)₃]²⁻", "spin": "singlet", "coordination_number": 6, "shape": "octahedral", "opposite_each_other": ["O and OH", "O and carboxyl O of C₂H₃O₂", "OH and OH"], "bonds_to_the_centre": [{"donor": "carboxyl O of C₂H₃O₂", "B3LYP-D4_lengths_Å": [2.334], "ωB97M-V_bond_orders": [0.24]}, {"donor": "O", "B3LYP-D4_lengths_Å": [1.862, 1.864], "ωB97M-V_bond_orders": [0.9, 0.9]}, {"donor": "OH", "B3LYP-D4_lengths_Å": [1.999, 2.026, 2.027], "ωB97M-V_bond_orders": [0.58, 0.53, 0.52]}], "ωB97M-V_charges_e": {"Te": 2.73, "C₂H₃O₂": -0.68, "O, on average": -1.19, "OH, on average": -0.55}, "most_positive_proton": {"on": "O", "ωB97M-V_charge_e": 0.396, "B3LYP-D4_bond_length_Å": 0.973}, "ωB97M-V_levels_eV": {"highest filled": -9.749, "lowest empty": 0.097}, "ωB97M-V_dipole_D": 10.63, "ωB97M-V_SMD_solvation_energy_kJ_per_mol": -907.7, "CCSD_T1_diagnostic": 0.0176, "B3LYP-D4_zero_point_energy_kJ_per_mol": 251.0, "symmetry_number": 1, "searched": {"relaxations by the learned potential": 176, "constitutions ranked by DFT": 10, "forms that DFT began to relax": 9}, "other_forms": [{"form": "[TeO₃(C₂H₃O₂)(OH)]²⁻", "spin": "singlet", "shape": "trigonal bipyramidal", "donors": {"carboxyl O of C₂H₃O₂": 1, "O": 3, "OH": 1}, "free_energy_above_it_with_no_outer_waters_kJ_per_mol": {"ωB97M-V": 8.1, "PBE0-D3(BJ)": 8.0, "r²SCAN-D4": 17.4, "LC-ωPBE-D3(BJ)": 7.2}}], "B3LYP-D4_harmonic_wavenumbers_cm⁻¹": "27 33 64 125 156 178 179 210 232 238 264 273 276 291 302 321 478 494 496 541 611 673 711 721 783 943 951 962 1019 1044 1268 1340 1404 1412 1433 1563 3044 3108 3129 3162 3753 3754", "B3LYP-D4_atoms_Å": "Te 0.000 0.000 0.000; O 2.170 -0.273 0.815; C 2.615 -0.254 2.019; C 4.075 -0.613 2.179; O 1.917 0.022 3.022; H 4.682 -0.091 1.425; H 4.432 -0.371 3.188; H 4.190 -1.696 2.006; O 0.806 -0.671 -1.541; O -1.769 0.289 -0.503; O -0.217 -1.880 0.726; O 0.704 1.853 -0.418; O -0.345 0.662 1.855; H 0.460 0.455 2.414; H -0.642 -1.820 1.599; H 0.475 2.433 0.328", "its_clusters_with_outer_waters": [{"hydrogen_bonds_given_to_the_outer_waters": 2, "hydrogen_bonds_taken_from_them": 9, "ωB97M-V_charge_on_them_e": -0.6, "B3LYP-D4_bonds_to_the_centre_Å": {"carboxyl O of C₂H₃O₂": [2.198], "O": [1.874, 1.886], "OH": [1.989, 2.006, 2.012]}, "ωB97M-V_chemical_potential_less_that_with_no_outer_waters_kJ_per_mol": -37.0}], "the_first_cluster's_B3LYP-D4_atoms_Å": "Te 0.000 0.000 0.000; O 1.821 -0.190 1.217; C 2.027 0.095 2.466; C 3.409 -0.252 2.960; O 1.186 0.629 3.210; H 4.125 0.459 2.518; H 3.457 -0.182 4.054; H 3.690 -1.261 2.626; O 1.014 -1.067 -1.179; O -1.574 0.177 -1.002; O -0.574 -1.600 1.065; O 0.849 1.704 -0.649; O -0.682 1.162 1.463; H -0.074 1.037 2.249; H -1.533 -1.515 1.337; H 1.430 1.497 -1.416; O -0.202 -4.175 0.081; H -0.395 -3.280 0.443; H 0.717 -4.067 -0.258; O -1.000 3.774 -1.060; H -0.340 3.057 -0.934; H -1.860 3.318 -0.952; O -3.218 -1.530 1.674; H -3.382 -0.568 1.824; H -3.461 -1.670 0.731; O -0.079 -2.228 -3.352; H -0.767 -2.834 -2.986; H 0.249 -1.738 -2.552; O 2.311 -3.390 -0.838; H 1.884 -2.492 -0.868; H 2.342 -3.655 -1.783; O -3.366 1.225 1.994; H -3.631 1.576 1.117; H -2.383 1.215 1.911; O 2.497 0.548 -2.689; H 1.991 -0.158 -2.198; H 2.085 0.588 -3.565; O -1.916 -3.888 -2.083; H -1.313 -4.073 -1.322; H -2.503 -3.168 -1.752; O 2.085 -3.866 -3.618; H 1.269 -3.297 -3.598; H 1.765 -4.754 -3.837; O -3.359 -1.745 -1.085; H -4.099 -1.403 -1.609; H -2.661 -1.018 -1.086; O -3.298 2.130 -0.662; H -2.646 1.375 -0.798; H -3.942 2.051 -1.382; O 0.810 -2.809 3.141; H 0.351 -2.329 2.414; H 0.886 -3.716 2.812"}], "run_times": ["a search by a learned potential (OrbMol-v2, with a cheap continuum), with single points and forces by B3LYP-D4 in C-PCM water in PySCF, 3 runs (19 to 20 atoms): 378 to 447 s each on 8 vCPUs (AMD EPYC).", "relaxation of the likeliest forms by B3LYP-D4 in C-PCM water, in PySCF, 3 runs (16 to 20 atoms): 318 to 775 s each on 8 vCPUs (AMD EPYC).", "a search by a learned potential (OrbMol-v2, with a cheap continuum), with single points by B3LYP-D4 in C-PCM water in PySCF (3 atoms): 18 s on 8 vCPUs (AMD EPYC).", "relaxation of the likeliest forms by B3LYP-D4 in C-PCM water, in PySCF (3 atoms): 17 s on 4 vCPUs (AMD EPYC).", "vibrations by B3LYP-D4 in C-PCM water, in PySCF (3 atoms): 5 s on 4 vCPUs (AMD EPYC).", "def2-TZVPD single points in PySCF, in four functionals in SMD water, and in ωB97M-V also in C-PCM and a vacuum, 10 runs (3 to 17 atoms): 11 to 440 s each on 4 vCPUs (AMD EPYC).", "vibrations by B3LYP-D4 in C-PCM water, in PySCF, 3 runs (13 to 17 atoms): 119 to 330 s each on 16 vCPUs (AMD EPYC).", "a search of outer waters by a learned potential (OrbMol-v2, with a cheap continuum), 2 runs (52 to 53 atoms): 576 to 1,064 s each on 32 vCPUs (AMD EPYC, Intel Xeon).", "relaxation with outer waters by B3LYP-D4 in C-PCM water, in PySCF, 2 runs (52 to 53 atoms): 1,140 to 1,266 s each on 16 vCPUs (AMD EPYC, Intel Xeon).", "vibrations with outer waters by B3LYP-D4 in C-PCM water, in PySCF, 4 runs (52 to 53 atoms): 2,429 to 2,866 s each on 32 vCPUs (AMD EPYC, Intel Xeon).", "def2-TZVPD single points in PySCF, in three functionals in SMD water, 2 runs (52 to 53 atoms): 691 to 935 s each on 32 vCPUs (AMD EPYC)."]}